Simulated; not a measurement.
{"formula": "AgAlTe2", "space_group": "I-42d", "property": "pair of antisites", "of": {"defect": "Ag and Al on each other's sites", "charge": 0}, "method": {"name": "r²SCAN+rVV10 supercell, relaxed in a fixed cell", "program": "dft", "known_error": "It wasn't checked against measurement; in seven tests a larger cell changed it by up to 0.34 eV, and may change it by more where the two atoms aren't neighbours or leave their sites."}, "notes": ["Two nearby atoms of unlike elements, from among Ag, Al and Te, were exchanged in a supercell of 64 atoms that repeats every 12.7 Å, and all atoms were relaxed in the fixed cell.", "Only the neutral defect was calculated, though in a crystal with a gap a charged one may cost less.", "The values leave out spin–orbit coupling.", "The remaining notes are on the crystal's structure and ground state.", "r²SCAN+rVV10 puts Cu's and Ag's filled d levels too high, so such a compound's gap is typically 0.6 to 1.1 eV too narrow, and can close.", "With spin–orbit coupling a gap in r²SCAN+rVV10 is usually too narrow, so it needn't be nearer the real one than the gap without."], "structure": {"cell": {"a": 6.344, "c": 12.019}, "sites": [["Ag", "4a", 0, 0, 0], ["Al", "4b", 0, 0, 0.5], ["Te", "8d", 0.2706, 0.25, 0.125]], "relaxed_in": "r²SCAN+rVV10", "starting_structure": "a measured one from the Crystallography Open Database"}, "values": {"energy_to_exchange_two_nearby_atoms_eV": 1.33}, "ground_state": {"method": "r²SCAN+rVV10", "program": "dft", "energy_above_hull_meV_per_atom": 0, "magnetic_order": "none"}, "notes_on_the_results": {"notes": ["The cheapest pair that stays exchanged is Ag–Al (4.49 Å), whose exchange takes 1.33 eV.", "The mean distance to the atoms that were nearest to each site goes from 2.78 to 2.67 Å with Al on Ag's site (4 Te) and from 2.62 to 2.73 Å with Ag on Al's site (4 Te).", "The crystal's gap in r²SCAN+rVV10 is 1.71 eV, and the swap leaves no level deep in it, and no free electrons or holes. Its filled levels lie up to about 0.2 eV above the valence band.", "A learned potential (PET-OMat) gave DFT its first guesses, and found no other low minimum by pushing the atoms around this pair, leaving aside any in which it goes back. Also relaxed: Ag–Al (4.37 Å), 0.04 eV higher; Al–Te (5.08 Å) from a pushed guess, 4.61 eV higher; Al–Te (5.35 Å), 4.71 eV higher; Al–Te (5.20 Å), 4.83 eV higher; Al–Te (5.08 Å) from its first guess, 4.89 eV higher. Al–Te (2.62 Å) doesn't count, since on relaxing one of the two atoms goes back to its own site. A further pair was relaxed only with that potential, which puts Ag–Te (2.78 Å) higher, though it can misrank them."]}, "run_times": {"this_property": ["The learned potential PET-OMat, relaxations of a supercell with an antisite pair, 2 runs (64 atoms): 41 s (4 defect positions) and 66 s (3 defect positions) on 16 vCPUs (AMD EPYC).", "r²SCAN+rVV10 relaxation in a fixed cell, 9 runs (64 atoms, 9 k-points): from 65 s (4 steps) to 5.2 min (19 steps) on 16 vCPUs (AMD EPYC), summing to 21 min.", "r²SCAN+rVV10 single point, 18 runs (64 atoms): from 68 s to 2.4 min (both of those: 9 k-points, spin-polarised) on 16 vCPUs (AMD EPYC), summing to 29 min.", "r²SCAN+rVV10 single point, 2 runs (8 atoms): 10 s (128 k-points) and 12 s (72 k-points) on 4 vCPUs (AMD EPYC).", "Together these used 14 vCPU-hours.", "Its runs, timed or not, include those on the perfect crystal."]}}